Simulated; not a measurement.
{"formula": "Ag2NiFeF7", "space_group": "Imma", "property": "electronic permittivity and Born charges", "method": {"name": "HSE06 perturbation theory, with the ions held, on the structure from r²SCAN+U (U = 2.4 eV on Ni and 2.5 eV on Fe), in its magnetic order", "program": "dft", "known_error": "In our tests of HSE06 on 15 magnetic insulators, beside four in which it gave no value or didn't finish, the electronic permittivity was typically 6% from the measured one, and no crystal's mean error was much over 10%, except in two compounds of Eu, whose values were 20 and 51% too high."}, "notes": ["The indices and the reflectance, at normal incidence, hold well below the gap and above the vibrations, and the polarisability is by Clausius and Mossotti's relation. A single permittivity is a mean over directions, and the single index and the reflectance follow from the mean electronic permittivity. The principal indices are listed lowest first, and the birefringence is their spread.", "Tensors have x along a and y in the plane of a and b, and a Born tensor is that of the atom at its site's listed position, with a row for each direction of the field. An element's sites are numbered in the structure's order.", "The structure's stability wasn't tested in HSE06.", "The remaining notes are on the crystal's structure and ground state.", "In our tests on five chlorides and bromides, the gap in r²SCAN with a U was up to 1.5 eV too narrow. We have tested no fluoride, whose gap may be several eV too narrow.", "r²SCAN+U can choose the wrong magnetic order, or give one to a crystal that really has none."], "caution": "Some of these results are doubtful; see the notes after them.", "values": {"electronic_permittivity": 2.7, "refractive_index": 1.64, "principal_refractive_indices": [1.624, 1.649, 1.653], "birefringence": 0.029, "reflectance_below_the_gap": 0.059, "electronic_polarisability_Å3_per_formula_unit": 12.5, "electronic_permittivity_tensor": [[2.64, 0, 0], [0, 2.73, 0], [0, 0, 2.72]], "born_charges_e": [{"site": "Ag1", "mean": 1.35, "tensor": [[1.29, 0, 0], [0, 1.25, 0.17], [0, 0.15, 1.5]]}, {"site": "Ag2", "mean": 1.35, "tensor": [[1.51, 0, -0.11], [0, 1.39, 0], [-0.15, 0, 1.14]]}, {"site": "Ni", "mean": 2.25, "tensor": [[2.22, 0, 0], [0, 2.32, -0.1], [0, -0.02, 2.22]]}, {"site": "Fe", "mean": 3.67, "tensor": [[3.6, 0, -0.06], [0, 3.7, 0], [0.16, 0, 3.71]]}, {"site": "F1", "mean": -1.3, "tensor": [[-2.2, 0, 0], [0, -0.88, 0], [0, 0, -0.84]]}, {"site": "F2", "mean": -1.18, "tensor": [[-1.01, 0, 0], [0, -1.15, 0.09], [0, 0.09, -1.37]]}, {"site": "F3", "mean": -1.24, "tensor": [[-1.1, -0.28, -0.17], [-0.29, -1.37, -0.51], [-0.19, -0.52, -1.25]]}]}, "structure": {"cell": {"a": 7.43, "b": 10.344, "c": 7.557}, "sites": [["Ag", "4a", 0, 0, 0], ["Ag", "4c", 0.25, 0.25, 0.25], ["Ni", "4b", 0, 0, 0.5], ["Fe", "4d", 0.25, 0.25, 0.75], ["F", "4e", 0, 0.25, 0.8381], ["F", "8h", 0, 0.0964, 0.272], ["F", "16j", 0.1968, 0.1198, 0.5771]], "relaxed_in": "r²SCAN+U (U = 2.4 eV on Ni and 2.5 eV on Fe)", "starting_structure": "a calculated one from the Materials Project"}, "ground_state": {"method": "r²SCAN+U", "program": "dft", "energy_above_hull_meV_per_atom": 9, "magnetic_order": "ferrimagnetic"}, "notes_on_the_results": {"notes": ["Where the gap without exact exchange is narrow or closed, as it is here, HSE06's electronic permittivity can be far off.", "The remaining notes are on the crystal's structure and ground state.", "A non-collinear magnetic order, of which none was calculated, is likely to be lower."]}, "run_times": {"this_property": ["HSE06 single point (22 atoms, 3×3×3 k-mesh, spin-polarised): 61 s on 16 vCPUs (Intel Xeon).", "HSE06 DFPT permittivity and Born charges with their ground state (22 atoms, 3×3×3 k-mesh, further k-points of its own for the field's response, spin-polarised): 6.0 min on 32 vCPUs (Intel Xeon).", "Together these used 3.4 vCPU-hours."]}}